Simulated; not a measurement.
{"formula": "PaCl4", "space_group": "I4_1/amd", "property": "lattice thermal conductivity", "of": {"temperature_K": 300}, "method": {"name": "the phonons' Boltzmann equation by relaxation times, with three-phonon and isotope scattering but none by spins, and wave-like tunnelling between branches, on forces from r²SCAN+rVV10", "program": "The DFT code and phono3py 4.13, with our own scripts for the force constants", "known_error": "In our tests near 300 K, some in PBEsol, crystals that were too anharmonic for this method or had imaginary modes came out at 0.3 to 4 times the measured value."}, "notes": ["The forces are those of the antiferromagnetic state that was calculated, at 0 K. Heat that the spins carry is left out, and so is their scattering of phonons. That scattering would lower the lattice's part, above all where the spins are disordered. In our test at 300 K, MnF₂, MnO and MnTe, and NiO and Fe₂O₃ with a U, came out at 0.7 to 1.4 times their measured conductivities, but Cr₂O₃ at 3.4 times.", "Pa is taken as one isotope, and the defects that radioactive decay leaves in a real crystal, which lower its conductivity, are left out.", "Wavevectors q are in the reciprocal axes of the conventional cell.", "The vibrations are calculated without spin–orbit coupling, which can shift them with such heavy atoms.", "The remaining notes are on the crystal's structure and ground state.", "Few compounds of Pa have been made, so a missing competing phase is likelier than usual.", "A partly filled 5f shell has several states in r²SCAN, and a calculation can end in one that is up to 0.1 eV per atom above the lowest, with another gap and another ranking of the magnetic orders.", "r²SCAN puts the filled 5f levels of protactinium too high and the empty ones too low, so the real gap may be much wider than r²SCAN's, as it was by 1.5 to 2 eV in our tests of three dioxides.", "With spin–orbit coupling a gap in r²SCAN+rVV10 is usually too narrow, so it needn't be nearer the real one than the gap without.", "r²SCAN+rVV10 can choose the wrong magnetic order, or give one to a crystal that really has none."], "caution": "Some of these results are doubtful; see the notes after them.", "structure": {"origin_choice": 2, "cell": {"a": 8.384, "c": 7.481}, "sites": [["Pa", "4a", 0, 0.75, 0.125], ["Cl", "16h", 0, 0.0619, 0.2009]], "relaxed_in": "r²SCAN+rVV10", "starting_structure": "a measured one from the Crystallography Open Database"}, "values": {"conductivity_W_per_m_K": null}, "ground_state": {"method": "r²SCAN+rVV10", "program": "dft", "energy_above_hull_meV_per_atom": 0, "magnetic_order": "antiferromagnetic"}, "notes_on_the_results": {"notes": ["The conductivity isn't settled, since the fitted force constants give imaginary phonons, among them one of 3i cm⁻¹ at q = (0, 0, 2/9) (in the Brillouin zone of I4_1/amd), moving the atoms mostly perpendicular to c, with 100% of its kinetic energy on Cl, which may be the fit's error or a real instability.", "With the imaginary modes simply left out, phono3py gives 1.1 W/(m K) at 300 K, as a mean over directions, with principal values from 0.79 to 1.3. That is by relaxation times and tunnelling, and without four-phonon scattering. It may be far off, and counts as no value. In our test in DFT, five real crystals with modes of up to 110i cm⁻¹ came out at 0.3 to 1.9 times their measured conductivities.", "In its harmonic spectrum, by frozen waves, a mode at Γ or on the zone's boundary is too soft, beside the calculation's noise, to be sure of its frequency or that it's real.", "The remaining notes are on the crystal's structure and ground state.", "The ground state's moments on protactinium are the spins alone, without the orbital moments that spin–orbit coupling brings. The real moments on protactinium, and their order, may be quite different, or they may vanish."]}, "run_times": {"this_property": ["Drawing of randomly displaced supercells: 1 s on 4 vCPUs (AMD EPYC).", "r²SCAN+rVV10 single point, 86 runs (spin-polarised): from 19 s (30 atoms, 9 k-points) to 89 s (50 atoms, 12 k-points) on 16 vCPUs (AMD EPYC), summing to 54 min.", "PBEsol+U single point, 5 runs (10 atoms, spin-polarised): from 9 s (3×3×3 k-mesh, light settings) to 49 s (192 k-points) on 4 vCPUs (AMD EPYC), summing to 1.7 min.", "PBEsol+U search for the lowest filling of the orbitals, 2 runs (10 atoms, 2×2×2 k-mesh, spin-polarised, light settings): 5 to 17 s each on 4 vCPUs (AMD EPYC).", "PBEsol+U relaxation (10 atoms, 32 k-points, spin-polarised, 5 steps): 47 s on 4 vCPUs (AMD EPYC).", "PBEsol+U single point with band energies, 2 runs (10 atoms, 192 k-points, spin-polarised): 53 s (bands at 13 k-points) and 68 s (bands at 36 k-points) on 4 vCPUs (AMD EPYC).", "PBEsol+U DFPT permittivity and Born charges with their ground state (10 atoms, 32 k-points, 32-point k-mesh for the field's response in a reduced basis, 160-point k-mesh for the sum of the electric susceptibility, spin-polarised): 3.2 min on 4 vCPUs (AMD EPYC).", "phono3py, harmonic phonons, after a fit of force constants to given forces (10 atoms, 882 q-points): 19 s on 16 vCPUs (AMD EPYC).", "phono3py, phonon Boltzmann transport by relaxation times with three-phonon scattering, after a fit of force constants to given forces (10 atoms, 882 q-points): 88 s on 16 vCPUs (AMD EPYC).", "Together these used 15 vCPU-hours."]}}